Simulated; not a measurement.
{"formula": "Pd5Ga2Sn", "space_group": "I4/mcm", "property": "Bader charges", "method": {"name": "r²SCAN, with Bader's analysis of the density", "program": "our DFT code", "known_error": "In our tests on over 100 crystals, our DFT code's and VASP's mean charges of an element differed by 0.01 e in the median, and by about 0.3 e at most, in perchlorates, where our DFT code's match a calculation with all the electrons."}, "notes": ["Sites are numbered by element in the order of the structure's list, and are given only where an element's atoms differ by 0.05 e or more.", "A Bader charge is not an oxidation state: in a salt it's usually smaller, and in an alloy it also counts how the atoms share the space.", "Our own script averages the atoms' charges, and gives any maximum of the density on a bond between two like atoms of a non-metal or metalloid to those atoms.", "Electrons between the atoms, as in an electride, count as an atom's unless the density has a maximum there.", "The values leave out spin–orbit coupling."], "structure": {"cell": {"a": 6.785, "c": 10.837}, "sites": [["Pd", "4c", 0, 0, 0], ["Pd", "16l", 0.1536, 0.6536, 0.1499], ["Ga", "8h", 0.3556, 0.8556, 0], ["Sn", "4a", 0, 0, 0.25]], "relaxed_in": "r²SCAN", "starting_structure": "a calculated one from the Alexandria database"}, "values": {"mean_charges_e": {"Pd": -0.38, "Ga": 0.6, "Sn": 0.7}, "charges_of_unlike_sites_e": {"Pd1": -0.43, "Pd2": -0.37}, "mean_basin_volumes_Å3": {"Pd": 17.0, "Ga": 11.7, "Sn": 16.3}}, "ground_state": {"method": "r²SCAN", "program": "our DFT code", "energy_above_hull_meV_per_atom": 44, "magnetic_order": "none"}, "run_times": {"this_property": ["Our DFT code, r²SCAN single point with Bader charges (16 atoms, 432 k-points): 67 s on 4 vCPUs (Intel Xeon)."]}}